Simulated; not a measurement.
{"material": "amorphous SiO₂/largely crystalline HfO₂ with an oxide layer of 50% Li and 50% Ta", "family": "dipole layers between amorphous silica and largely crystalline hafnia", "design": {"dopant": "Li", "codopant": "Ta", "share": 50}, "added_cations_1e14_per_cm2": {"Li": 3.63, "Ta": 3.63}, "method": "Learned potentials made this structure. NEP89 quenched the two films, and PET-MAD relaxed them, and then, with every mass set to 25 u, melted the middle of the stack at 5000 K, held it at 3200 K for 4.5 ps, cooled it to 1400 K in 9 ps and then to 100 K, and relaxed it. r²SCAN at 500 eV (PAW, Γ point, dipole correction) then relaxed it for up to 12 steps, towards 0.12 eV/Å. Atoms tagged 0 stayed where the potentials put them, and those tagged 2 moved as one body. The undoped stacks' and crystalline oxides' values were calculated beforehand in the DFT code, with the same PAW files. A threshold shift is the vacuum step of a blank, which is the same stack with a layer of HfO₂, less this stack's.", "check_against_measurements": "This method missed its check: for six elements, differences between mean shifts were 0.32 V off, where 0.25 was allowed and predicting no change gives 0.44. That supports a large change's direction, and not its size. The other quantities are unchecked. No measured shift was compared for Li.", "limits": "There is no silicon channel, gate metal or fixed charge, and the layer was put at the interface by hand. The potentials have no explicit long-range electrostatics. PET-MAD's energies favour large dipoles more than r²SCAN's do, so it probably exaggerates differences between layers. The slab's free faces can set its gap. The melt's height is fixed by an assumed volume for each oxide, which the added thickness mostly repeats.", "note": "This is one small glass. Its step scatters from glass to glass by 0.6 to 1.2 V, depending on the layer, so only the mean of many is a prediction. A state's shares are as the DFT code divides it among the atoms, and another division would give other shares.", "zero_of_the_shifts": "The blank only adds HfO₂ to HfO₂, which should shift nothing, yet its vacuum step lies 0.26 ± 0.05 V from that of the stack with no layer, for an unknown cause. So the zero of these shifts is unsure by about that much, and those from the blank were mostly more negative than the measured ones.", "threshold_shift_of_all_cells_V": {"mean": -0.584, "standard_error": 0.069, "cells": 128, "mean_from_the_stack_with_no_layer": -0.319}, "r2SCAN": {"vacuum_step_hafnia_less_silica_eV": -0.024, "slab_gap_eV": 3.671, "highest_filled_state_shares": {"O": 0.94, "Si": 0.0, "Hf": 0.04, "Ta": 0.01, "Li": 0.01}, "lowest_empty_state_shares": {"O": 0.39, "Si": 0.04, "Hf": 0.06, "Ta": 0.5, "Li": 0.01}, "threshold_shift_V": -0.983, "largest_force_left_eV_per_angstrom": 0.076, "dopants": {"Li": {"effective_coordination_number": 3.17, "oxygen_bond_angstrom": 1.942, "share_of_its_oxygens_on_Si": 0.15, "share_of_its_oxygens_on_Hf": 0.62}, "Ta": {"effective_coordination_number": 5.04, "oxygen_bond_angstrom": 1.933, "share_of_its_oxygens_on_Si": 0.22, "share_of_its_oxygens_on_Hf": 0.61}}, "Si_O_Si_bridges": 46, "oxygens_on_one_Si": 4, "O_O_bonds": 0}, "structure_from_the_learned_potentials": {"cell_angstrom": [10.5, 10.5, 29.0], "elements": "O Si O Si O O O O O O Si O Si O O O O Si O Si O O O Si O O Si O O O O Si Si Si O O Si O Si O O O O O O O Si Si Si O Si O Si Si O Si O O O O Si O Si Si O O O O O O Si O O Hf O O Hf Hf Hf Hf O Hf O O Hf O Hf Hf Hf Hf O Hf O O O Hf O O Hf Hf O O O O O O O O O O O Hf Hf O O O O O Hf O Hf Hf O Hf Hf O O O Hf O O O O O O O Hf O O O O O O O Ta Ta Li O O Li Ta O Ta O Li O O Li O O O O O O", "tags": "01110011101001001010010001100110000011100011000111010000011110111111101121121222211212222111122112211222212212121121222121121112222112111112121111111111111111111111", "positions_angstrom": [[3.092, 1.121, 7.826], [10.299, 8.985, 11.442], [5.438, 5.944, 9.848], [5.553, 9.034, 11.102], [2.183, 6.984, 6.035], [3.866, 6.94, 8.075], [1.615, 2.207, 9.87], [10.088, 8.152, 10.084], [2.66, 1.029, 11.939], [9.058, 6.115, 8.744], [2.541, 10.039, 11.162], [5.565, 9.463, 7.668], [1.804, 0.98, 8.791], [0.421, 5.82, 10.874], [3.583, 2.873, 6.012], [0.832, 9.074, 6.673], [7.08, 4.09, 10.448], [8.568, 6.41, 7.234], [1.904, 10.16, 9.687], [7.041, 9.083, 8.229], [3.903, 4.361, 8.309], [9.274, 8.321, 12.515], [1.005, 6.893, 8.346], [4.42, 4.039, 6.795], [9.868, 6.897, 6.344], [5.116, 7.69, 11.895], [6.752, 1.152, 11.994], [9.535, 0.22, 5.665], [8.294, 2.97, 8.294], [0.387, 1.986, 12.42], [4.06, 9.628, 10.844], [8.001, 0.454, 6.198], [0.483, 0.132, 6.4], [3.167, 1.306, 6.221], [6.786, 10.088, 5.46], [8.024, 4.979, 6.611], [1.92, 5.399, 11.445], [5.559, 4.548, 15.126], [6.42, 5.425, 11.052], [7.524, 7.674, 7.476], [7.779, 2.079, 6.019], [0.487, 0.898, 7.847], [6.622, 8.88, 9.843], [7.748, 6.256, 11.6], [7.997, 10.326, 7.727], [5.934, 3.531, 7.001], [3.774, 6.914, 6.431], [7.85, 2.815, 9.859], [1.693, 2.312, 11.488], [1.404, 9.099, 11.902], [7.532, 3.424, 6.943], [2.781, 6.253, 12.534], [3.947, 5.738, 9.182], [5.308, 9.598, 6.071], [4.627, 8.132, 5.719], [0.841, 7.464, 6.822], [4.285, 0.281, 5.653], [9.263, 2.552, 10.591], [6.29, 10.098, 12.114], [9.811, 10.488, 11.113], [9.535, 1.445, 11.731], [4.343, 5.45, 5.967], [10.4, 6.67, 9.527], [4.405, 6.486, 12.773], [5.341, 5.206, 12.276], [0.041, 7.892, 16.444], [2.064, 3.833, 11.875], [2.73, 5.717, 10.126], [8.236, 1.313, 12.692], [1.712, 0.873, 5.588], [8.384, 7.001, 12.933], [6.899, 1.566, 10.409], [3.739, 3.1, 21.533], [6.927, 8.224, 18.026], [2.622, 2.898, 17.945], [8.94, 8.346, 23.488], [1.199, 8.568, 18.009], [10.236, 3.095, 23.116], [2.325, 8.348, 22.015], [4.988, 3.096, 23.118], [6.46, 10.096, 21.726], [6.503, 1.441, 18.007], [5.394, 3.255, 17.786], [8.989, 6.594, 21.53], [9.126, 10.167, 19.4], [8.939, 1.348, 23.488], [10.236, 6.595, 23.116], [10.238, 10.094, 23.117], [7.573, 1.345, 22.012], [1.336, 4.637, 18.065], [2.648, 8.426, 19.79], [4.035, 3.258, 19.406], [7.818, 4.722, 19.882], [8.988, 10.094, 21.53], [3.69, 8.348, 23.491], [6.76, 4.797, 18.166], [7.049, 7.336, 13.79], [3.69, 4.852, 23.492], [2.324, 4.848, 22.016], [3.706, 6.582, 18.996], [5.109, 8.373, 18.998], [0.881, 4.846, 23.538], [3.69, 1.349, 23.49], [8.94, 4.847, 23.489], [1.211, 6.597, 21.727], [8.428, 6.547, 18.065], [8.99, 3.096, 21.53], [6.133, 8.345, 23.536], [10.356, 1.338, 19.86], [6.462, 3.095, 21.727], [7.798, 7.817, 16.088], [4.988, 10.095, 23.117], [1.267, 1.339, 18.399], [7.836, 8.382, 19.844], [6.132, 1.345, 23.539], [3.191, 9.977, 14.88], [1.211, 3.096, 21.729], [1.211, 10.098, 21.728], [7.574, 4.845, 22.012], [7.793, 1.368, 19.797], [2.323, 1.347, 22.016], [9.683, 6.595, 19.609], [10.364, 8.518, 19.616], [7.573, 8.346, 22.013], [3.983, 10.146, 19.417], [2.6, 4.804, 19.893], [5.126, 1.417, 19.572], [3.739, 10.097, 21.532], [4.987, 6.595, 23.116], [6.46, 6.595, 21.725], [3.74, 6.598, 21.532], [5.559, 8.489, 15.879], [0.017, 10.305, 17.841], [0.882, 8.346, 23.54], [3.017, 7.892, 17.142], [0.076, 2.866, 17.798], [9.209, 3.027, 19.452], [5.132, 5.1, 19.46], [10.398, 4.679, 19.618], [0.882, 1.345, 23.54], [7.647, 10.126, 17.887], [6.132, 4.844, 23.538], [2.569, 10.255, 17.824], [2.594, 1.266, 19.937], [9.357, 6.536, 15.971], [3.948, 9.357, 16.371], [7.084, 9.078, 14.817], [7.694, 5.276, 16.003], [3.796, 2.397, 15.038], [3.784, 3.841, 16.557], [6.182, 6.503, 15.415], [9.368, 6.285, 14.028], [5.528, 2.736, 14.688], [6.546, 1.701, 15.818], [9.244, 3.585, 16.521], [4.985, 0.089, 17.47], [3.141, 5.366, 17.488], [2.944, 1.041, 14.044], [1.049, 6.609, 18.613], [4.55, 6.713, 14.34], [5.795, 2.114, 12.87], [10.458, 5.108, 16.536], [7.932, 3.078, 17.834], [5.771, 6.452, 17.339]]}, "structure_after_r2SCAN": {"cell_angstrom": [10.5, 10.5, 29.0], "elements": "O Si O Si O O O O O O Si O Si O O O O Si O Si O O O Si O O Si O O O O Si Si Si O O Si O Si O O O O O O O Si Si Si O Si O Si Si O Si O O O O Si O Si Si O O O O O O Si O O Hf O O Hf Hf Hf Hf O Hf O O Hf O Hf Hf Hf Hf O Hf O O O Hf O O Hf Hf O O O O O O O O O O O Hf Hf O O O O O Hf O Hf Hf O Hf Hf O O O Hf O O O O O O O Hf O O O O O O O Ta Ta Li O O Li Ta O Ta O Li O O Li O O O O O O", "tags": "01110011101001001010010001100110000011100011000111010000011110111111101121121222211212222111122112211222212212121121222121121112222112111112121111111111111111111111", "positions_angstrom": [[3.092, 1.121, 7.826], [10.299, 9.009, 11.401], [5.446, 5.947, 9.811], [5.547, 9.027, 11.086], [2.183, 6.984, 6.035], [3.866, 6.94, 8.075], [1.609, 2.204, 9.864], [10.089, 8.17, 10.044], [2.66, 1.025, 11.911], [9.058, 6.115, 8.744], [2.545, 10.033, 11.145], [5.565, 9.463, 7.668], [1.804, 0.98, 8.791], [0.423, 5.837, 10.865], [3.583, 2.873, 6.012], [0.832, 9.074, 6.673], [7.063, 4.082, 10.43], [8.568, 6.41, 7.234], [1.918, 10.153, 9.664], [7.041, 9.083, 8.229], [3.903, 4.361, 8.309], [9.256, 8.358, 12.456], [1.005, 6.893, 8.346], [4.42, 4.039, 6.795], [9.868, 6.897, 6.344], [5.096, 7.678, 11.85], [6.766, 1.138, 11.951], [9.535, 0.22, 5.665], [8.294, 2.97, 8.294], [0.391, 1.977, 12.419], [4.063, 9.634, 10.816], [8.001, 0.454, 6.198], [0.483, 0.132, 6.4], [3.167, 1.306, 6.221], [6.786, 10.088, 5.46], [8.024, 4.979, 6.611], [1.914, 5.402, 11.442], [5.575, 4.538, 15.053], [6.417, 5.431, 11.023], [7.524, 7.674, 7.476], [7.779, 2.079, 6.019], [0.487, 0.898, 7.847], [6.621, 8.873, 9.829], [7.745, 6.271, 11.539], [7.997, 10.326, 7.727], [5.934, 3.531, 7.001], [3.774, 6.914, 6.431], [7.86, 2.82, 9.857], [1.693, 2.309, 11.483], [1.397, 9.1, 11.873], [7.532, 3.424, 6.943], [2.775, 6.255, 12.522], [3.947, 5.738, 9.182], [5.308, 9.598, 6.071], [4.627, 8.132, 5.719], [0.841, 7.464, 6.822], [4.285, 0.281, 5.653], [9.272, 2.592, 10.6], [6.289, 10.093, 12.082], [9.838, 10.516, 11.048], [9.544, 1.452, 11.711], [4.343, 5.45, 5.967], [10.397, 6.676, 9.524], [4.4, 6.486, 12.75], [5.328, 5.206, 12.236], [0.104, 7.828, 16.303], [2.049, 3.834, 11.863], [2.732, 5.697, 10.123], [8.245, 1.291, 12.661], [1.712, 0.873, 5.588], [8.386, 7.023, 12.87], [6.936, 1.542, 10.364], [3.786, 3.038, 21.401], [6.978, 8.174, 17.924], [2.671, 2.842, 17.823], [8.986, 8.285, 23.356], [1.251, 8.504, 17.876], [10.283, 3.034, 22.984], [2.372, 8.286, 21.883], [5.035, 3.034, 22.985], [6.507, 10.034, 21.594], [6.547, 1.382, 17.889], [5.438, 3.194, 17.666], [9.035, 6.533, 21.398], [9.185, 10.11, 19.27], [8.986, 1.287, 23.356], [10.283, 6.533, 22.984], [10.284, 10.033, 22.985], [7.62, 1.284, 21.88], [1.38, 4.577, 17.937], [2.696, 8.368, 19.654], [4.082, 3.196, 19.285], [7.864, 4.65, 19.749], [9.035, 10.033, 21.398], [3.737, 8.287, 23.359], [6.81, 4.732, 18.046], [7.058, 7.374, 13.716], [3.737, 4.791, 23.36], [2.371, 4.787, 21.884], [3.753, 6.517, 18.872], [5.157, 8.344, 18.873], [0.927, 4.784, 23.406], [3.737, 1.287, 23.358], [8.987, 4.786, 23.356], [1.258, 6.536, 21.595], [8.507, 6.456, 17.933], [9.037, 3.034, 21.397], [6.18, 8.283, 23.404], [10.407, 1.278, 19.731], [6.508, 3.034, 21.595], [7.863, 7.759, 16.003], [5.034, 10.033, 22.985], [1.313, 1.279, 18.275], [7.9, 8.308, 19.716], [6.179, 1.284, 23.406], [3.274, 9.893, 14.722], [1.258, 3.034, 21.596], [1.258, 10.036, 21.596], [7.621, 4.784, 21.88], [7.848, 1.316, 19.656], [2.37, 1.286, 21.884], [9.746, 6.535, 19.49], [10.421, 8.463, 19.48], [7.62, 8.285, 21.881], [4.029, 10.093, 19.301], [2.651, 4.747, 19.756], [5.183, 1.356, 19.458], [3.786, 10.036, 21.4], [5.034, 6.534, 22.984], [6.507, 6.534, 21.593], [3.786, 6.537, 21.4], [5.646, 8.471, 15.825], [0.066, 10.245, 17.707], [0.929, 8.285, 23.408], [3.074, 7.835, 17.002], [0.123, 2.8, 17.668], [9.256, 2.972, 19.319], [5.181, 5.035, 19.332], [10.455, 4.615, 19.495], [0.929, 1.284, 23.408], [7.695, 10.066, 17.761], [6.179, 4.783, 23.406], [2.623, 10.195, 17.682], [2.644, 1.206, 19.802], [9.414, 6.473, 15.86], [3.992, 9.314, 16.255], [7.158, 9.091, 14.827], [7.731, 5.243, 15.845], [3.839, 2.362, 14.957], [3.811, 3.796, 16.45], [6.22, 6.482, 15.342], [9.392, 6.261, 13.898], [5.562, 2.723, 14.607], [6.59, 1.657, 15.687], [9.324, 3.475, 16.378], [5.033, 0.054, 17.342], [3.188, 5.317, 17.36], [2.987, 1.006, 14.007], [1.098, 6.548, 18.478], [4.563, 6.723, 14.306], [5.802, 2.129, 12.773], [10.503, 5.032, 16.389], [7.985, 3.032, 17.688], [5.828, 6.411, 17.254]]}, "run_times": ["melt and quench of 2 cells with the learned potential PET-MAD, 64 runs (164 atoms): 1,994 to 6,087 s each on 4 vCPUs (AMD EPYC, Intel Xeon).", "r²SCAN relaxation, 128 runs (164 atoms): 133 to 857 s each on 16 vCPUs (AMD EPYC, Intel Xeon).", "HSE06 single point, 4 runs (164 atoms): 592 to 781 s each on 16 vCPUs (AMD EPYC, Intel Xeon)."]}